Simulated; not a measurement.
{"title": "Electromigration barriers: the Al vacancy on Al4Ca(101)", "crystal": {"formula": "Al4Ca", "structure": "space group I4/mmm", "space group": "I4/mmm (139)", "r²SCAN conventional cell's edges in Å, and its angles": [4.333, 4.333, 11.192, 90.0, 90.0, 90.0]}, "face": "An ideal cut, bare and relaxed, with no search for a reconstruction or segregation. It has Al outermost. Of this plane's 5 ideal cuts it's the lowest in r²SCAN, at the exact composition. Those cuts are all between whole layers. A face with only part of its top layer wasn't among them, and can be lower.", "method": "Plane-wave PAW DFT, in a periodic slab of 70 atoms, 9.9 Å thick, with its lowest layers held, about 15 Å of vacuum and a dipole correction, at the perfect crystal's lattice at 0 K, with no spin–orbit coupling or zero-point energy. The learned potential PET-MAD proposed the starting structures, and gives none of the values. Structures and vibrations are r²SCAN's, without spin, with 0.25 eV of Gaussian smearing and k-points about 0.26 Å⁻¹ apart. Energies are single points on an interpolated mesh that is twice as fine, extrapolated from 0.15 eV of smearing to none, each with a search for lower electronic and magnetic states at 0.26 Å⁻¹. PBEsol and RPBE take those structures, scaled to their own volumes of the crystal. The smooth cutoff's middle is 360 eV in r²SCAN and 360 eV in the others. The vibrations of form 2 and the saddle of hop 2 were run separately, in 4 minutes on an H100, and aren't among its listed runs.", "lab_check": "This method missed its lab check. The main method differed from 11 measured barriers of a metal's own adatom, on faces of Al, Cu, Ir, Rh and W, by 22% on average (9 too high), and gave no value for 1 more. Our limit for passing is 20%. Vacancies, formation energies and compounds' faces are unchecked.", "our_tests": "In r²SCAN, on pure metals, larger slabs moved 47 defects' easiest barriers on average by 5% of their mean size (0.29 eV at most, and 8 by over 10%), their formation energies by 10% (0.22 eV, and 22), and 39 activation energies by 4% (0.28 eV, and 7). Denser k-points moved barriers and activation energies by under 1% on average, and δD's prefactor by up to twofold. Compounds' faces weren't tested so. A search can miss a lower form or route. ", "about": "As this defect travels it carries 1 Al atom the other way. A migration barrier is the highest saddle of the lowest route found on which the defect advances without end, over the lowest form that has the same atoms, which needn't lie on that route. How much it carries depends on its number too, so the activation energy adds its formation energy, with atoms taken from or given to the bulk. That is an effective energy at 300 °C, with the chemical potentials that the bulk's single defects set at the exact composition. δD is its number per area in equilibrium, with its vibrations' entropy, times its diffusion coefficient and an atom's volume, on a terrace with no steps or thermal expansion. Neither δD nor the activation energy is given where it forms for under 0.15 eV in this slab, since a face with so cheap a defect wouldn't stay as it was cut. Rates are from classical harmonic transition-state theory, with the forms in equilibrium with each other, and are poor for barriers under about 0.15 eV. All methods use r²SCAN's vibrations of all the free atoms, in which any mode under 0.7 THz counts as that, but for a saddle's unstable one. Diffusion is that of a walk on the listed hops. A hop with no prefactor of its own takes that of r²SCAN's limiting one, and a form with no vibrations of its own takes the entropy of r²SCAN's lowest. The walk's count of parallel paths can be threefold off. The temperatures stand for a working chip, an accelerated test and the hottest step in making its wiring, at zero pressure. The current's force isn't calculated here. Lengths are in Å, volumes in Å³, charges in e and moments in μB. Bader charges are rough, and are left out where the program found their basins unstable.", "search": {"about": "The potential tried hops of near atoms of either element into an empty site, and of two in a chain where one alone fell back. The defect had to stay within about 5 Å across, with at most three further misplaced atoms or empty sites, and no deeper than 1.6 Å. That width left out its displaced neighbours. It sought no saddle over 7 eV. r²SCAN screened the likely hops by single points, and refined the lowest routes by climbing-image elastic bands.", "on the potential": {"forms": 5, "elastic bands": 22}, "in r²SCAN": {"single points": 11, "relaxations": 4, "elastic bands": 6}}, "supercell": [[10.8328, 6.0007, 0.0], [0.0, 12.0013, 0.0], [0.0, 0.0, 25.0]], "top layers of the clean face, in r²SCAN": {"Al": {}}, "forms, with energies over each method's lowest": [{"form": 1, "energy, eV": {"r²SCAN": 0.0, "PBEsol": 0.0, "RPBE": 0.0}, "in r²SCAN": {"parts": [{"part": "Al vacancy", "site's depth under the top": 0.0, "neighbours": {"Al": "2 at 1.78, 1 at 2.24, 2 at 3.09"}, "neighbours in the perfect cell": {"Al": "1 at 2.54, 2 at 2.56, 2 at 2.95"}}], "other atoms far off any site, with that distance": [["Al", 0.8], ["Al", 0.8]], "structure": {"elements, in order": "Al25Ca5Al34Ca5", "positions": [[2.1666, 5.7382, 6.5], [2.1666, 13.161, 7.0506], [2.1666, 3.5338, 7.9698], [4.3331, 4.9559, 8.5204], [2.1666, 4.1737, 10.5408], [4.3331, 11.7389, 6.5], [4.3331, 7.1604, 7.0506], [4.3331, 9.5345, 7.9698], [6.4997, 10.9566, 8.5204], [4.3331, 10.1744, 10.5408], [6.4997, 5.7382, 6.5], [6.4997, 13.161, 7.0506], [6.4997, 15.5351, 7.9698], [8.6662, 4.9559, 8.5204], [6.4997, 4.1737, 10.5408], [8.6662, 11.7389, 6.5], [8.6662, 7.1604, 7.0506], [8.6662, 9.5345, 7.9698], [0.0, 4.9559, 8.5204], [8.6662, 10.1744, 10.5408], [0.0, 11.7389, 6.5], [0.0, 7.1604, 7.0506], [0.0, 9.5345, 7.9698], [2.1666, 10.9566, 8.5204], [0.0, 10.1744, 10.5408], [4.3331, 13.5658, 9.5306], [6.4997, 7.5652, 9.5306], [8.6662, 13.5658, 9.5306], [0.0, 1.5645, 9.5306], [2.1666, 7.5652, 9.5306], [4.3331, 5.622, 11.1479], [2.1487, 1.9951, 11.9765], [4.3331, 3.4175, 12.6077], [2.0635, 2.7383, 14.5109], [4.3331, 3.8613, 15.325], [2.9041, 12.8833, 16.308], [6.5112, 11.5936, 11.1292], [4.3331, 8.0146, 12.0419], [6.4697, 9.4819, 12.7877], [4.3331, 8.62, 14.6235], [6.2838, 10.3357, 15.4609], [4.3331, 6.4032, 16.2199], [6.5132, 7.905, 16.4263], [8.6614, 5.6314, 11.1422], [6.5175, 13.9964, 11.9765], [8.6734, 15.4719, 12.6869], [6.6028, 14.7396, 14.511], [8.7583, 16.1479, 15.3756], [5.7628, 12.8826, 16.3078], [8.2574, 13.7778, 16.5182], [0.0048, 5.6314, 11.1423], [8.6445, 8.0291, 12.0643], [-0.0073, 3.4706, 12.687], [8.5223, 8.8344, 14.6225], [-0.0921, 4.1467, 15.3757], [8.8522, 6.6572, 16.1683], [0.4089, 1.7763, 16.5179], [2.1551, 11.5935, 11.1293], [0.0218, 8.0291, 12.0644], [2.1966, 9.482, 12.7879], [0.1441, 8.8346, 14.6225], [2.3826, 10.3362, 15.4612], [-0.1859, 6.6574, 16.1683], [2.1531, 7.9052, 16.4263], [0.0321, 0.0289, 13.5816], [2.1489, 6.012, 13.6213], [4.3333, 12.0663, 13.4692], [6.5172, 6.0119, 13.6213], [8.634, 12.0301, 13.5817]]}}}, {"form": 2, "energy, eV": {"r²SCAN": 0.12, "PBEsol": 0.29, "RPBE": 0.17}, "in r²SCAN": {"parts": [{"part": "Al vacancy", "site's depth under the top": 1.1}, {"part": "Al vacancy", "site's depth under the top": 0.2}, {"part": "Al adatom", "height over the top": 0.49, "straight beneath": "Al, 9.0 down", "neighbours": {"Al": "1 at 2.62, 1 at 2.64, 1 at 2.73, 1 at 2.77, 1 at 2.82"}}], "the parts' distances from each other": [2.54, 2.87, 3.92], "other atoms far off any site, with that distance": [["Al", 1.11]], "its vibrations' entropy over form 1's, in k": -2.5, "its share of these defects at 300 °C": 0.01}}, {"form": 3, "energy, eV": {"r²SCAN": 0.33, "RPBE": 0.31}, "in r²SCAN": {"parts": [{"part": "Al vacancy", "site's depth under the top": 0.2}]}}], "hops, with energies likewise": [{"hop": 1, "from form": 1, "to form": 1, "moves": ["Al goes 1.37 Å", "Al goes 1.37 Å"], "saddle, eV": {"r²SCAN": 0.03, "PBEsol": -0.02, "RPBE": 0.03}, "r²SCAN Vineyard prefactor from form 1, THz": 3.0}, {"hop": 2, "from form": 1, "to form": 3, "moves": ["Al goes 1.67 Å"], "saddle, eV": {"r²SCAN": 0.36, "PBEsol": 0.4, "RPBE": 0.33}, "r²SCAN Vineyard prefactor from form 1, THz": 0.55}, {"hop": 3, "from form": 2, "to form": 3, "moves": ["Al goes 2.92 Å, from off the sites to Al's site"], "saddle, eV": {"r²SCAN": 0.45, "PBEsol": 0.46, "RPBE": 0.41}}, {"hop": 4, "from form": 3, "to form": 1, "moves": ["Al goes 2.18 Å, from Al's site to Al's site", "Al goes 2.09 Å, from Al's site to Al's site"], "saddle, eV": {"r²SCAN": 0.6, "PBEsol": 0.5, "RPBE": 0.52}, "r²SCAN Vineyard prefactor from form 1, THz": 34.0}], "directions": {"along [010]": {"the hops in one period of r²SCAN's route, each in some orientation and sense": [1], "limiting hop": {"r²SCAN": 1, "PBEsol": 1, "RPBE": 1}, "migration barrier, eV": {"r²SCAN": 0.03, "PBEsol": -0.02, "RPBE": 0.03, "spread": "0.04 eV"}, "activation energy, with its formation, eV": {"r²SCAN": 0.47, "PBEsol": 0.23, "RPBE": 0.45, "spread": "0.24 eV, or 64% of their mean size"}, "rates": {"r²SCAN unstable mode, i THz": 1.2, "r²SCAN Vineyard prefactor from form 1, in the fixed cell, THz": 3.0, "log10 of the passages over one such saddle each way, per second, over the number of defects in the lowest form": {"100 °C": {"r²SCAN": 12.1, "PBEsol": 12.5, "RPBE": 12.1, "spread": 0.4}, "300 °C": {"r²SCAN": 12.2, "PBEsol": 12.5, "RPBE": 12.2, "spread": 0.3}, "400 °C": {"r²SCAN": 12.3, "PBEsol": 12.5, "RPBE": 12.3, "spread": 0.2}}}, "log10 of the defect's own diffusion coefficient at 300 °C, in cm²/s": {"r²SCAN": -2.5, "PBEsol": -2.2, "RPBE": -2.5}, "log10 of δD, in cm³/s": {"100 °C": {"r²SCAN": -14.9, "PBEsol": -11.3, "RPBE": -14.4, "spread": 3.6}, "300 °C": {"r²SCAN": -12.7, "PBEsol": -10.2, "RPBE": -12.2, "spread": 2.5}, "400 °C": {"r²SCAN": -12.1, "PBEsol": -9.9, "RPBE": -11.6, "spread": 2.2}}, "limiting saddle, in r²SCAN": {"moving atoms": [{"element": "Al", "off the straight line": 0.21, "neighbours": {"Al": "1 at 2.55, 1 at 2.72, 1 at 2.78, 1 at 3.02, 1 at 3.25", "Ca": "1 at 3.27"}}, {"element": "Al", "off the straight line": 0.21, "neighbours": {"Al": "1 at 2.55, 1 at 2.72, 1 at 2.78, 1 at 3.02, 1 at 3.24", "Ca": "1 at 3.27"}}], "structure": {"elements, in order": "Al25Ca5Al34Ca5", "positions": [[2.1666, 5.7382, 6.5], [2.1666, 13.161, 7.0506], [2.1666, 3.5338, 7.9698], [4.3331, 4.9559, 8.5204], [2.1666, 4.1737, 10.5408], [4.3331, 11.7389, 6.5], [4.3331, 7.1604, 7.0506], [4.3331, 9.5345, 7.9698], [6.4997, 10.9566, 8.5204], [4.3331, 10.1744, 10.5408], [6.4997, 5.7382, 6.5], [6.4997, 13.161, 7.0506], [6.4997, 15.5351, 7.9698], [8.6662, 4.9559, 8.5204], [6.4997, 4.1737, 10.5408], [8.6662, 11.7389, 6.5], [8.6662, 7.1604, 7.0506], [8.6662, 9.5345, 7.9698], [0.0, 4.9559, 8.5204], [8.6662, 10.1744, 10.5408], [0.0, 11.7389, 6.5], [0.0, 7.1604, 7.0506], [0.0, 9.5345, 7.9698], [2.1666, 10.9566, 8.5204], [0.0, 10.1744, 10.5408], [4.3331, 13.5658, 9.5306], [6.4997, 7.5652, 9.5306], [8.6662, 13.5658, 9.5306], [0.0, 1.5645, 9.5306], [2.1666, 7.5652, 9.5306], [4.3294, 5.6367, 11.1499], [2.1666, 1.9862, 11.9795], [4.3362, 3.4295, 12.6127], [2.1665, 2.6667, 14.5517], [4.368, 3.9698, 15.2976], [3.4394, 13.0784, 16.4369], [6.5157, 11.6121, 11.1258], [4.3081, 8.0327, 12.072], [6.4755, 9.4797, 12.7299], [4.2762, 8.7674, 14.6529], [6.3764, 10.2703, 15.3909], [4.3792, 6.5043, 16.1634], [6.615, 7.8793, 16.4455], [8.6502, 5.6115, 11.1258], [6.5255, 14.0115, 12.0096], [8.6904, 15.4804, 12.7299], [6.6413, 14.8066, 14.5511], [8.7896, 16.2709, 15.3908], [6.1288, 12.7712, 16.22], [8.5508, 13.8801, 16.4455], [0.0037, 5.6368, 11.1499], [8.6405, 8.0108, 12.0097], [-0.0029, 3.4295, 12.6125], [8.5245, 8.8062, 14.5511], [-0.0349, 3.9698, 15.2974], [9.0369, 6.7705, 16.2198], [0.8937, 1.0768, 16.4369], [2.1666, 11.5859, 11.1294], [0.025, 8.0327, 12.072], [2.1665, 9.5036, 12.8454], [0.0568, 8.7673, 14.6529], [2.1663, 10.4975, 15.5162], [-0.0461, 6.5044, 16.1635], [2.1666, 7.9836, 16.3828], [-0.0201, 0.0424, 13.475], [2.1665, 5.9927, 13.6357], [4.3533, 12.0436, 13.475], [6.5309, 6.0232, 13.6042], [8.6349, 12.0239, 13.6043]]}}}, "across [010]": {"the hops in one period of r²SCAN's route, each in some orientation and sense": [4, 2], "limiting hop": {"r²SCAN": 4, "PBEsol": 4, "RPBE": 4}, "migration barrier, eV": {"r²SCAN": 0.6, "PBEsol": 0.5, "RPBE": 0.52, "spread": "0.10 eV, or 19% of their mean size"}, "activation energy, with its formation, eV": {"r²SCAN": 1.05, "PBEsol": 0.74, "RPBE": 0.95, "spread": "0.31 eV, or 34% of their mean size"}, "rates": {"r²SCAN unstable mode, i THz": 3.1, "r²SCAN Vineyard prefactor from form 1, in the fixed cell, THz": 34.0, "modes too soft to be harmonic, which count as 0.7 THz, with a slightly unstable one negative": [0.6], "log10 of the passages over one such saddle each way, per second, over the number of defects in the lowest form": {"100 °C": {"r²SCAN": 5.4, "PBEsol": 6.8, "RPBE": 6.5, "spread": 1.4}, "300 °C": {"r²SCAN": 8.3, "PBEsol": 9.2, "RPBE": 9.0, "spread": 0.9}, "400 °C": {"r²SCAN": 9.0, "PBEsol": 9.8, "RPBE": 9.6, "spread": 0.8}}}, "log10 of the defect's own diffusion coefficient at 300 °C, in cm²/s": {"r²SCAN": -6.3, "PBEsol": -6.0, "RPBE": -5.7}, "log10 of δD, in cm³/s": {"100 °C": {"r²SCAN": -21.3, "PBEsol": -17.3, "RPBE": -19.7, "spread": 4.0}, "300 °C": {"r²SCAN": -16.5, "PBEsol": -14.1, "RPBE": -15.5, "spread": 2.4}, "400 °C": {"r²SCAN": -15.2, "PBEsol": -13.2, "RPBE": -14.3, "spread": 2.0}}, "limiting saddle, in r²SCAN": {"moving atoms": [{"element": "Al", "off the straight line": 0.1, "neighbours": {"Al": "1 at 2.69, 1 at 3.08, 1 at 3.13, 1 at 3.30, 1 at 3.42, 1 at 3.49, 1 at 3.66", "Ca": "1 at 3.23, 1 at 3.34"}}, {"element": "Al", "off the straight line": 0.02, "neighbours": {"Al": "1 at 2.69, 1 at 2.72, 1 at 2.73, 2 at 2.76, 1 at 3.23"}}], "structure": {"elements, in order": "Al25Ca5Al34Ca5", "positions": [[2.1666, 5.7382, 6.5], [2.1666, 13.161, 7.0506], [2.1666, 3.5338, 7.9698], [4.3331, 4.9559, 8.5204], [2.1666, 4.1737, 10.5408], [4.3331, 11.7389, 6.5], [4.3331, 7.1604, 7.0506], [4.3331, 9.5345, 7.9698], [6.4997, 10.9566, 8.5204], [4.3331, 10.1744, 10.5408], [6.4997, 5.7382, 6.5], [6.4997, 13.161, 7.0506], [6.4997, 15.5351, 7.9698], [8.6662, 4.9559, 8.5204], [6.4997, 4.1737, 10.5408], [8.6662, 11.7389, 6.5], [8.6662, 7.1604, 7.0506], [8.6662, 9.5345, 7.9698], [0.0, 4.9559, 8.5204], [8.6662, 10.1744, 10.5408], [0.0, 11.7389, 6.5], [0.0, 7.1604, 7.0506], [0.0, 9.5345, 7.9698], [2.1666, 10.9566, 8.5204], [0.0, 10.1744, 10.5408], [4.3331, 13.5658, 9.5306], [6.4997, 7.5652, 9.5306], [8.6662, 13.5658, 9.5306], [0.0, 1.5645, 9.5306], [2.1666, 7.5652, 9.5306], [4.3206, 5.6216, 11.1542], [2.1635, 1.9667, 12.0041], [4.3055, 3.4469, 12.7227], [2.1426, 2.4726, 14.5906], [4.1039, 4.1295, 15.4257], [4.1814, 13.5973, 16.2159], [6.5241, 11.6234, 11.1158], [4.2689, 8.0456, 12.0337], [6.5039, 9.4449, 12.6677], [4.4298, 8.7204, 14.5883], [6.5673, 10.1531, 15.3275], [4.0801, 6.6631, 16.2923], [6.3958, 7.837, 16.473], [8.6469, 5.6246, 11.1217], [6.4981, 14.0266, 12.0348], [8.665, 15.4448, 12.6608], [6.3945, 14.7135, 14.6348], [8.5845, 16.1486, 15.3173], [6.5164, 12.5511, 16.2214], [8.7542, 13.8448, 16.477], [0.0115, 5.6195, 11.1524], [8.6708, 8.0254, 12.0408], [0.0234, 3.4533, 12.7341], [8.7572, 8.7304, 14.6348], [0.2041, 4.1632, 15.4317], [8.6409, 6.5509, 16.1981], [0.1058, 1.6614, 16.226], [2.164, 11.552, 11.1795], [0.0641, 8.0427, 12.0279], [2.1664, 9.5398, 13.0544], [-0.1178, 8.7007, 14.5776], [2.2719, 11.2377, 15.6821], [0.2376, 6.6777, 16.3019], [2.1559, 8.5922, 16.138], [-0.112, -0.0048, 13.4749], [2.161, 6.0996, 13.6046], [4.4612, 12.0054, 13.4333], [6.4509, 5.9982, 13.6007], [8.7024, 12.008, 13.5995]]}}}}, "for reference, copper's vacancy on (111), calculated alike": {"migration barrier, eV": {"r²SCAN": 0.74, "PBEsol": 0.75, "RPBE": 0.63}, "activation energy, with its formation, eV": {"r²SCAN": 1.61, "PBEsol": 1.68, "RPBE": 1.35}}, "doubts": ["Some of these results are doubtful; see the notes after them."], "notes_on_the_results": {"doubts": ["A negative barrier is a single point's, at r²SCAN's saddle, and means only that this hop has almost no barrier in that method. The rates and the defect's own diffusion count it as zero, and the other values don't.", "In r²SCAN the Al adatom on (101) forms for under 0.15 eV, so in equilibrium this face wouldn't stay as it was cut.", "In r²SCAN the Ca adatom on (101) forms for under 0.15 eV, so in equilibrium this face wouldn't stay as it was cut."]}, "run_times": ["r²SCAN relaxation of the crystal, and its stresses in each functional, in the DFT code (5 atoms): 65 s on 16 vCPUs (AMD EPYC).", "r²SCAN relaxation of the clean face in the DFT code (14 atoms): 12 s on 16 vCPUs (Intel Xeon).", "r²SCAN relaxation, 3 runs (69 to 70 atoms): 20 to 45 s each on 16 vCPUs (Intel Xeon).", "r²SCAN single point, with a search for lower electronic states, in the DFT code, 8 runs (69 to 70 atoms): 105 to 1,328 s each on 16 vCPUs (AMD EPYC, Intel Xeon).", "PBEsol single point, with a search for lower electronic states, in the DFT code (70 atoms): 26 s on one H100.", "RPBE single point, with a search for lower electronic states, in the DFT code (70 atoms): 30 s on one H100.", "r²SCAN vibrations in the DFT code (70 atoms): 19 s on one H100.", "search for forms and paths on a learned potential (69 atoms): 304 s on 16 vCPUs (AMD EPYC).", "r²SCAN single points on proposed structures in the DFT code, 2 runs (69 atoms): 11 to 17 s each on one H100.", "r²SCAN relaxation, 2 runs (69 atoms): 10 to 15 s each on one H100.", "r²SCAN climbing-image elastic band in the DFT code, 6 runs (69 atoms): 70 to 375 s each on 16 vCPUs (AMD EPYC, Intel Xeon).", "PBEsol single point, with a search for lower electronic states, in the DFT code, 7 runs (69 atoms): 56 to 151 s each on 16 vCPUs (AMD EPYC, Intel Xeon).", "RPBE single point, with a search for lower electronic states, in the DFT code, 7 runs (69 atoms): 60 to 228 s each on 16 vCPUs (AMD EPYC, Intel Xeon).", "r²SCAN vibrations, for some of the atoms, in the DFT code, 7 runs (69 atoms): 454 to 1,777 s each on 16 vCPUs (AMD EPYC, Intel Xeon)."]}